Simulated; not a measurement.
{"material": "amorphous In₆₁Zn₃₉ oxide", "nominal_atomic_percent": {"In": 26.46, "O": 56.62, "Zn": 16.92}, "how_its_cells_were_made": "The learned potential PET-MAD-S 1.6 cooled 6 melts of about 98 atoms (starting temperature 3000 to 3400 K) at 67 to 220 K/ps, with its pressure corrected to DFT's, to 45% of their starting temperature, and then to 300 K in a few ps. VASP, in r²SCAN+rVV10 without spin, then relaxed each glass's atoms and volume at 0 K. Springs kept the hot anions from pairing. So fast a quench leaves more disorder than a real glass has, and the composition may really crystallise or unmix.", "cell": "Number 6 of 6. One cell's values scatter about the glass's.", "atoms_in_the_cell": {"In": 26, "O": 56, "Zn": 17}, "structure": {"method": "A learned potential's quench, last relaxed in r²SCAN+rVV10 by our DFT code.", "cubic_cell_side_angstrom": 10.85, "positions_angstrom": {"In": [[4.26, 1.13, 3.03], [1.84, 1.45, 5.71], [0.78, 1.81, 2.04], [10.0, 6.82, 5.03], [7.07, 2.94, 8.18], [4.72, 9.63, 5.41], [8.67, 2.85, 0.19], [3.5, 7.05, 9.95], [0.76, 4.45, 3.54], [6.27, 1.54, 5.56], [0.73, 1.66, 8.98], [5.98, 3.87, 2.41], [2.66, 7.08, 4.78], [8.27, 10.71, 8.99], [0.6, 4.61, 10.46], [7.93, 4.37, 5.2], [10.33, 7.84, 9.94], [9.53, 1.65, 6.33], [8.78, 5.86, 2.07], [4.0, 1.42, 8.15], [10.26, 9.6, 4.0], [6.78, 7.84, 10.14], [7.77, 8.03, 7.07], [2.5, 10.18, 0.12], [7.82, 1.0, 2.89], [5.8, 0.51, 0.12]], "O": [[4.68, 4.27, 0.81], [4.4, 8.15, 3.8], [0.58, 10.62, 2.56], [8.43, 6.16, 6.32], [7.61, 4.36, 9.59], [10.23, 6.22, 0.5], [6.86, 9.29, 8.56], [9.96, 7.51, 3.01], [0.89, 5.81, 5.76], [0.52, 2.52, 6.99], [9.62, 4.98, 3.95], [3.11, 0.19, 4.6], [2.09, 5.96, 0.17], [1.0, 2.53, 4.1], [9.06, 9.49, 10.66], [5.03, 2.88, 4.01], [7.49, 7.16, 1.13], [0.97, 0.73, 0.01], [8.17, 2.16, 4.6], [5.47, 6.54, 9.08], [0.0, 5.54, 8.55], [7.34, 1.48, 9.95], [6.01, 7.94, 6.03], [2.06, 6.01, 2.98], [0.32, 3.79, 1.58], [1.24, 8.53, 4.39], [3.96, 0.93, 10.21], [10.09, 0.28, 8.2], [9.37, 1.33, 1.49], [3.31, 8.35, 6.48], [7.68, 1.13, 7.21], [5.0, 3.24, 8.87], [6.79, 5.42, 3.69], [2.88, 2.16, 1.88], [2.15, 0.44, 7.77], [6.25, 9.48, 0.74], [9.43, 8.7, 5.9], [7.89, 4.01, 1.66], [4.52, 7.1, 0.93], [10.19, 3.06, 9.72], [0.69, 8.41, 8.18], [8.97, 3.68, 6.97], [3.28, 2.86, 6.65], [0.92, 8.69, 0.48], [3.58, 10.16, 1.91], [3.43, 9.05, 9.53], [3.02, 6.02, 8.12], [2.17, 3.23, 9.58], [10.83, 0.19, 5.5], [5.06, 0.34, 6.79], [4.21, 5.82, 5.45], [8.43, 9.92, 3.12], [5.91, 0.1, 4.08], [6.11, 1.68, 1.8], [6.27, 3.56, 6.31], [8.54, 7.24, 8.94]], "Zn": [[2.23, 9.81, 3.32], [8.84, 5.37, 8.38], [1.29, 6.68, 7.57], [4.86, 8.64, 1.96], [3.42, 5.64, 1.6], [10.75, 9.73, 6.99], [0.06, 4.33, 7.0], [0.8, 7.13, 1.69], [10.41, 10.41, 0.84], [2.5, 9.38, 7.88], [4.44, 3.94, 5.54], [5.7, 6.77, 4.45], [3.23, 4.13, 8.18], [3.42, 2.79, 0.17], [4.62, 6.9, 7.17], [5.72, 4.79, 10.03], [8.05, 8.91, 1.61]]}}, "density": {"method": "The volume that VASP's r²SCAN+rVV10 gave after the learned potential's quench.", "known_error": "It was 4% from the measured density (root mean square) in 45 oxide glasses and dense films.", "g_per_cm3": 6.49}, "thermal_conductivity": {"method": "Calculated by the harmonic theory of Allen and Feldman, in r²SCAN+rVV10 without spin, by our plane-wave PAW DFT code. That relaxed the cell's atoms again at its volume, to 0.003 eV/Å, and found its force constants by perturbation theory, at 500 eV and Γ. They were interpolated to 4×4×4 wavevectors, with the long-ranged forces of the Born charges. A mode's diffusivity sums its couplings to the others by the heat flux, and we gave that sum's delta function a Gaussian's standard deviation of 0.99 meV, which is four spacings of the lower half of the modes. The modes have Bose–Einstein statistics, and the structure is frozen at every temperature. Anharmonicity, the long free paths of sound waves, any electrons' heat and a film's interfaces are left out.", "known_error": "It usually reads low, and it failed its check on films. For about 55 bulk oxide glasses at room temperature, it gave a median 0.8 of the measured value, and 0.65 to 1.1 for eight in ten. About a quarter of those were measured as diffusivities, which we multiplied by our own heat capacities. For 19 oxide and nitride films the median was 0.8 too, but that range was 0.5 to 1.6, and it predicted the changes between one laboratory's films no better than assuming none. In–Zn and In–Ga–Zn oxides read 0.45 to 0.75, and no oxide of Hf or Zr could be checked. Other temperatures are nearly unchecked, and the cold values can be much lower still, as Si₃N₄'s was at 100 K.", "at_300_k_w_per_m_k": 0.784, "along_x_y_and_z_at_300_k_w_per_m_k": [0.723, 0.819, 0.811], "by_temperature_w_per_m_k": {"100 K": 0.457, "150 K": 0.591, "200 K": 0.682, "250 K": 0.743, "300 K": 0.784, "400 K": 0.833, "500 K": 0.86, "600 K": 0.875}}, "dielectric_response": {"method": "Perturbation theory in r²SCAN+rVV10 by our DFT code, on a shifted 2×2×2 mesh, with the ions' part from the harmonic modes at Γ. One soft mode can dominate that part in a cell.", "known_error": "These weren't themselves checked against measurements. In 356 oxide cells both constants were a median 2% above those of a method in VASP, whose static constant erred by about 25% against measured oxides. That one was 1.6 to 1.8 times too high for five of nine films with much La or Zr, and only 0.4 to 0.6 of the four highest measured constants, those of Nb₂O₅, SrTa₂O₆, LaLuO₃ and a bismuth borate.", "electronic_dielectric_constant": 4.51, "static_dielectric_constant": 13.5, "mean_born_charges_e": {"In": 3.21, "O": -2.13, "Zn": 2.12}}, "notes_on_the_results": {"remarks": ["1 of the 6 melts showed Bragg peaks at first, and ended amorphous only when cooled again, faster."]}, "run_times": ["r²SCAN+rVV10 relaxation, perturbation theory with a field and Allen–Feldman sums in our DFT code (99 atoms): 636 s on 16 vCPUs (AMD EPYC)."]}